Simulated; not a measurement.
{"formula": "Cd", "space_group": "P6_3/mmc", "property": "sound speeds, the Debye temperature, and rough estimates of the thermal conductivity", "method": {"name": "Christoffel's equation for sound, starting from the crystal as relaxed in rVV10", "program": "VASP 6.6.1", "run_in": "rVV10", "by_quantity": ["Debye temperature, longitudinal speed of sound, transverse speed of sound: rVV10, from the elastic constants"], "in_general": "The elastic constants, from strained cells in the ground state's own method, give the speeds and the Debye temperature. Cahill's model gives the conductivity of a glass, and Slack's formula a rough one for the crystal, with no scattering calculated and the anharmonicity guessed from Poisson's ratio. In our test on 51 measured crystals, with r²SCAN's elastic constants, Slack's was typically off by a factor of 2.6, either way. The ground state's own program gives the stresses. Our own scripts fit the elastic constants to them, and apply the published formulas."}, "values": {"longitudinal_sound_speed_of_a_polycrystal_in_km/s": 2.5, "shear_sound_speed_of_a_polycrystal_in_km/s": 0.98, "Debye_mean_of_the_sound_speeds_in_km/s": 1.1, "highest_sound_speed_in_any_direction_in_km/s": 2.81, "lowest_sound_speed_in_any_direction_in_km/s": 0.93, "acoustic_impedance_of_a_polycrystal_in_MRayl": 20.1, "Debye_temperature_from_the_elastic_constants_in_K": 115, "least_lattice_thermal_conductivity_at_300_K_by_Cahill's_model_in_W/(m_K)": 0.3, "lattice_thermal_conductivity_at_300_K_by_Slack's_formula_in_W/(m_K)": null}, "structure": {"cell": {"a": 3.058, "c": 5.729}, "sites": [["Cd", "2c", "1/3", "2/3", 0.25]], "relaxed_in": "rVV10", "starting_structure": "a measured one from the Crystallography Open Database"}, "notes_on_the_results": {"notes": ["Sound, from the elastic constants by VASP's rVV10: in a polycrystal 2.50 km/s lengthwise and 0.98 in shear, from a bulk modulus of 39.8 GPa, a shear modulus of 7.7 GPa and a density of 8.05 g/cm³. Its acoustic impedance is 20.1 MRayl.", "The three waves' speeds in km/s are 2.81, 0.99 and 0.93 along a; 2.17, 0.93 and 0.93 along c. Over all directions they range from 0.93 to 2.81.", "Debye temperature: 115 K, from a mean speed of 1.10 km/s, which is over the single crystal's directions and weights the slowest waves most.", "Cahill's model gives 0.30 W/(m K) at 300 K for the conductivity that its lattice would have as a glass, which is roughly the least that it could have.", "In rVV10 it is a metal, whose electrons carry and scatter heat, so Slack's estimate is left out."]}, "run_times": {"this_calculation": ["The learned potential PET-OMat, finite-difference Hessian to precondition DFT's relaxation, 4 runs (2 atoms): 1 to 8 s each on 4 vCPUs (Intel Xeon), summing to 18 s.", "VASP, rVV10 relaxation in a fixed cell for the elastic constants, 4 runs (2 atoms, 10,206 k-points): from 61 s (1 step) to 12 min (4 steps) on 16 vCPUs, summing to 23 min.", "Together these used 6.2 vCPU-hours."]}}